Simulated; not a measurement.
{"about": "The threshold displacement energy is the least kinetic energy that one atom of a crystal has to be given for a defect to be left behind. It decides which ions and electrons damage the crystal in plasma etching, ion implantation and electron microscopy, and it depends strongly on the direction of the kick.", "case": "Ge, bonded to 4 Ge, in Ge (diamond structure), kicked in one direction (random direction 6, along [−0.04 −0.73 1], 35° from pointing at a bonded neighbour)", "series": ["Displacing Ge, bonded to 4 Ge, in Ge (diamond structure), as the kick's direction (indexed in cubic axes) changes", "Displacing an atom A, bonded to 4 A, in crystals A of the diamond structure, with the kick's direction fixed (random direction 6, along [−0.04 −0.73 1], 35° from pointing at a bonded neighbour), as the crystal changes"], "method": "Born–Oppenheimer molecular dynamics in r²SCAN, in VASP (plane waves to 300 eV, the PAW files Ge, one mean-value k-point, no spin, and Gaussian smearing of 0.1 eV), in a cell of 144 atoms at the lattice constants of r²SCAN. One atom of the relaxed crystal is given the kick, and our own velocity Verlet integrator moves the atoms on VASP's forces. Friction on the half of the atoms that lie farthest from the kick stands in for the rest of the crystal. A trajectory ends once every atom is back on a site of its own element, though not necessarily its first one, or once the damage has stopped changing. What is left is then relaxed, and counts as damage if an atom is still out of place and the cell lies over 0.5 eV above the perfect one. The kick is raised in strides of 20%, or more while no atom gets far, and the first stride that leaves damage is halved. Where an atom first went over 1.8 bonds and came back, at under two thirds of the threshold, the kicks 9.5% on either side are tried too.", "limits": "The nuclei are classical and start at rest, with no thermal or zero-point motion, which would blur the threshold. The electrons stay in their lowest state without spin, so excited states and doping play no part. The cell as a whole is neutral, though a vacancy and an interstitial in it can take opposite charges. Damage counts as lasting if it's still there at the end, however small the barrier to its healing, so much of it may not survive at room temperature. A stronger kick doesn't always leave more damage, and a narrow window of damage can be missed between the kicks that were tried, or below them.", "tests_of_the_method": "The cell's size, the friction and the rules for ending a trajectory were tested without DFT, on 180 thresholds in eight classical models of Si, diamond, SiC, GaN, CdTe, quartz and MgO, against longer runs in cells of about 4,000 atoms with no friction, and with the damage relaxed in both. Of the thresholds for any damage, 60% were the same and 86% within 20%, but 8% differed by over a factor of 1.5, and those for a vacancy and an interstitial did about as well. In the same models a search in steps of 9.5% found a lower window of damage in a tenth of the cases, a median 30% lower. The PAW files' errors at short range are from two free atoms' energy in r²SCAN, in VASP at 400 eV, less that with all electrons, in PySCF. Of 24 relaxed vacancy–interstitial pairs that were drawn at random (in Al2O3, AlN, GaAs, Ge, MgO, Si3N4, SiC, SiGe, SiO2), and run for 0.5 ps at about 250 K, 24 lasted. ", "lab_check": "In tetrahedral semiconductors this method passed its check against measurements. It sets r²SCAN's least threshold for a vacancy and an interstitial, over 10 to 16 directions, against one study's least threshold for each atom, as measured by irradiation with electrons: Si in Si, 10.4 against 12.9 eV (−19%, Loferski and Rappaport, Phys. Rev. 111, 432 (1958)); Ge in Ge, 9.52 against 14.5 eV (−34%, Loferski and Rappaport, Phys. Rev. 111, 432 (1958)); C in diamond, 31.1 against 35 eV (−11%, Phys. Rev. B 14, 3690 (1976)); C in SiC (3C), 18 against 21 eV (−14%, Limoge, C. R. Physique 9, 370 (2008)); As in GaAs, 10.4 against 10 eV (+4%, Barry et al., IEEE Trans. Nucl. Sci. 37, 1726 (1990)); P in InP, 10.4 against 8 eV (+30%, Massarani and Bourgoin, Phys. Rev. B 34, 2470 (1986)); Ga in GaN, 23.7 against 19 eV (+25%, IEEE Trans. Nucl. Sci. (2002)). The median error is 19%, against a pass mark of 25%. Of the 13 pairs whose measured values differ by a factor of 1.5 or more, 11 are in the right order, against a mark of 80%, and the error in their log ratios is 32% of those ratios' size, against a mark of 50%. Our rule for an empty site was changed after InP's first results had been seen. That is 7 of the 14 atoms that were planned, and the rest were left out for their cost and their little use in chips. Indium in InP wasn't among them, as its two measurements disagree (3 to 4 eV, and 6.7), but our 10.4 eV is at least 55% over both, and with 6.7 the pairs' order would just miss its mark. Our damage may be among any element and has to last only a picosecond or less, whereas a measurement is put down to one element, and sees only defects that last far longer.", "crystal_in_r²SCAN": {"name": "Ge (diamond structure)", "axes_in_which_directions_are_indexed_Å": {"a": [5.679, 0.0, 0.0], "b": [0.0, 5.679, 0.0], "c": [0.0, 0.0, 5.679]}, "volume_per_atom_Å³": 22.89, "masses_Da": {"Ge": 72.63}, "shortest_distance_between_the_supercell's_images_Å": 16.6, "the_struck_atom's_bonds_Å": {"Ge": [2.46, 2.46, 2.46, 2.46]}, "the_struck_atom's_Bader_charge": 0.0, "mean_Bader_charges": {"Ge": 0.0}}, "direction": {"name": "random direction 6, along [−0.04 −0.73 1], 35° from pointing at a bonded neighbour", "unit_vector": [-0.028, -0.59, 0.807], "atoms_near_its_line": [{"element": "Ge", "ahead_Å": 0.27, "aside_Å": 2.44}, {"element": "Ge", "ahead_Å": 2.02, "aside_Å": 1.4}, {"element": "Ge", "ahead_Å": 3.97, "aside_Å": 0.63}, {"element": "Ge", "ahead_Å": 4.23, "aside_Å": 2.06}]}, "threshold_displacement_energy_in_r²SCAN": {"for_any_lasting_damage": {"eV": 49.1, "between_eV": [46.9, 51.4]}, "for_a_vacancy_and_an_interstitial": {"eV": 49.1, "between_eV": [46.9, 51.4]}, "about": "Each is the middle of the two kicks that it lies between. The second needs an empty site: one that is left over when as many sites as possible are each given an atom of their own, within 0.8 of their shortest bond, or 0.65 for an atom of another element that has a nearer site. The second is usually sought up to three times the first, or 153 eV. The first also counts switched bonds and swapped atoms, if they cost over 0.5 eV. Either counts damage among any of the crystal's elements, and not only the struck one."}, "kicks_tried_in_r²SCAN": [{"kick_eV": 6.91, "outcome": "no damage: the crystal healed", "farthest_move_of_the_struck_atom_Å": 1.88, "most_kinetic_energy_of_another_atom_eV": 2.4, "fs": 443, "steps": 76, "drift_in_energy_as_percent_of_the_kick": -0.1}, {"kick_eV": 8.29, "outcome": "no damage: the crystal healed", "farthest_move_of_the_struck_atom_Å": 2.31, "most_kinetic_energy_of_another_atom_eV": 2.3, "fs": 503, "steps": 89, "drift_in_energy_as_percent_of_the_kick": 0.0}, {"kick_eV": 9.95, "outcome": "no damage: the crystal healed", "farthest_move_of_the_struck_atom_Å": 2.7, "most_kinetic_energy_of_another_atom_eV": 2.7, "fs": 533, "steps": 97, "drift_in_energy_as_percent_of_the_kick": -0.1}, {"kick_eV": 11.9, "outcome": "no damage: the crystal healed", "farthest_move_of_the_struck_atom_Å": 3.07, "most_kinetic_energy_of_another_atom_eV": 3.1, "fs": 554, "steps": 105, "drift_in_energy_as_percent_of_the_kick": -0.2}, {"kick_eV": 14.3, "outcome": "no damage: the crystal healed", "farthest_move_of_the_struck_atom_Å": 3.42, "most_kinetic_energy_of_another_atom_eV": 3.6, "fs": 577, "steps": 114, "drift_in_energy_as_percent_of_the_kick": -0.2}, {"kick_eV": 17.2, "outcome": "no damage: the crystal healed, after 3 Ge atoms had changed places", "farthest_move_of_the_struck_atom_Å": 5.25, "most_kinetic_energy_of_another_atom_eV": 4.1, "fs": 873, "steps": 145, "drift_in_energy_as_percent_of_the_kick": -0.2}, {"kick_eV": 20.6, "outcome": "no damage: the crystal healed as it was relaxed, after 3 Ge atoms had changed places", "farthest_move_of_the_struck_atom_Å": 5.45, "most_kinetic_energy_of_another_atom_eV": 4.6, "fs": 886, "steps": 148, "drift_in_energy_as_percent_of_the_kick": -0.1}, {"kick_eV": 24.8, "outcome": "no damage: the crystal healed, after 4 Ge atoms had changed places", "farthest_move_of_the_struck_atom_Å": 5.3, "most_kinetic_energy_of_another_atom_eV": 5.2, "fs": 1221, "steps": 202, "drift_in_energy_as_percent_of_the_kick": -0.3}, {"kick_eV": 29.7, "outcome": "no damage: the crystal healed, after 2 Ge atoms had changed places", "farthest_move_of_the_struck_atom_Å": 5.44, "most_kinetic_energy_of_another_atom_eV": 5.7, "fs": 874, "steps": 184, "drift_in_energy_as_percent_of_the_kick": -0.1}, {"kick_eV": 35.7, "outcome": "no damage: the crystal healed, after 3 Ge atoms had changed places", "farthest_move_of_the_struck_atom_Å": 5.5, "most_kinetic_energy_of_another_atom_eV": 7.0, "fs": 850, "steps": 174, "drift_in_energy_as_percent_of_the_kick": -0.2}, {"kick_eV": 42.8, "outcome": "no damage: the crystal healed, after 4 Ge atoms had changed places", "farthest_move_of_the_struck_atom_Å": 5.56, "most_kinetic_energy_of_another_atom_eV": 10.4, "fs": 1235, "steps": 230, "drift_in_energy_as_percent_of_the_kick": -0.3}, {"kick_eV": 46.9, "outcome": "no damage: the crystal healed, after 3 Ge atoms had changed places", "farthest_move_of_the_struck_atom_Å": 5.59, "most_kinetic_energy_of_another_atom_eV": 12.6, "fs": 1140, "steps": 219, "drift_in_energy_as_percent_of_the_kick": -0.4}, {"kick_eV": 51.4, "outcome": "damage (empty sites: 1 Ge; atoms between sites or sharing one: 1 Ge)", "farthest_move_of_the_struck_atom_Å": 5.61, "most_kinetic_energy_of_another_atom_eV": 15.1, "stored_energy_eV": 6.24, "fs": 1645, "steps": 292, "drift_in_energy_as_percent_of_the_kick": -0.5}], "course_of_the_weakest_damaging_kick_in_r²SCAN": {"kick_eV": 51.4, "columns": ["fs", "the struck atom's distance from its site, Å", "its kinetic energy, eV", "the cell's potential energy, eV"], "rows": [[5.82, 0.67, 48.36, 3.0], [7.82, 0.9, 45.72, 5.5], [12.02, 1.34, 39.27, 10.51], [17.64, 1.89, 36.62, 8.68], [25.89, 2.64, 28.38, 14.45], [39.91, 3.47, 9.43, 20.83], [59.18, 3.88, 5.08, 16.09], [88.95, 4.57, 3.97, 27.61], [134.08, 5.54, 0.31, 32.92], [201.88, 5.53, 0.11, 36.69], [298.81, 5.27, 0.2, 30.92], [446.33, 4.57, 0.79, 24.41], [669.55, 3.48, 0.4, 21.89], [999.03, 4.89, 0.49, 15.75], [1494.67, 4.41, 0.12, 11.79]], "highest_potential_energy": {"eV": 36.72, "as_percent_of_the_kick": 71, "fs": 195.7, "the_struck_atom's_distance_from_its_site_Å": 5.54}, "most_kinetic_energy_of_another_atom": {"element": "Ge", "eV": 15.14, "fs": 52.0}, "closest_approaches_Å": {"Ge–Ge": 1.64}, "error_of_the_PAW_files_for_two_free_atoms_that_close_as_percent_of_the_kick": {"Ge–Ge": 0.2}}, "what_it_leaves_in_r²SCAN": {"kick_eV": 51.4, "the_struck_atom_ends": "on another site of its own element, 4.5 Å from its start", "empty_sites": [{"element": "Ge", "from_the_struck_atom's_site_Å": 4.02}], "atoms_out_of_place": 1, "those_atoms": [{"atom": "another Ge (number 52)", "moved_Å": 2.81, "nearest_site": "Ge", "from_that_site_Å": 2.43, "from_the_nearest_empty_site_or_its_periodic_image_Å": 9.4, "neighbours_Å": [["Ge", 2.6], ["Ge", 2.6], ["Ge", 2.61], ["Ge", 2.63], ["Ge", 2.9], ["Ge", 2.92], ["Ge", 2.92], ["Ge", 2.93]]}], "atoms_that_took_a_like_atom's_site": 5, "stored_energy_eV": 6.24, "stored_as_percent_of_the_kick": 12}, "energies_by_method": {"about": "Single points in VASP, without spin, on the r²SCAN structures from the kick of 51.4 eV, each less the perfect cell's energy in the same method. They show how far the methods agree on the energies behind the threshold, and aren't thresholds themselves.", "potential_energy_of_its_highest_frame": {"r²SCAN": {"eV": 36.72}, "PBEsol": {"eV": 30.21, "percent_over_r²SCAN": -17.7}, "RPBE": {"eV": 32.13, "percent_over_r²SCAN": -12.5}, "HSE06": {"eV": 37.21, "percent_over_r²SCAN": 1.3}, "with_other_settings": {"r²SCAN on four k-points": {"eV": 36.3, "percent_over_r²SCAN": -1.2}, "r²SCAN at 500 eV, with the PAW files Ge_d_GW": {"eV": 36.6, "percent_over_r²SCAN": -0.3}}, "the_methods_agree_on_its_sign": true}, "energy_stored_in_the_relaxed_damage": {"r²SCAN": {"eV": 6.24}, "PBEsol": {"eV": 4.68, "percent_over_r²SCAN": -25.1}, "RPBE": {"eV": 4.7, "percent_over_r²SCAN": -24.8}, "HSE06": {"eV": 6.45, "percent_over_r²SCAN": 3.3}, "with_other_settings": {"r²SCAN on four k-points": {"eV": 6.3, "percent_over_r²SCAN": 1.0}, "r²SCAN at 500 eV, with the PAW files Ge_d_GW": {"eV": 6.23, "percent_over_r²SCAN": -0.2}}, "the_methods_agree_on_its_sign": true}, "spin": "In r²SCAN, a start from parallel moments on the atoms around the damage finds no lower state with spin."}, "projectiles_from_r²SCAN's_threshold_for_any_damage": {"about": "The least energy with which each could hand a free atom of this element 49.1 eV, in one head-on collision. These aren't a real ion's thresholds: it loses energy on its way in and pushes on several atoms at once, but in a compound can hand on more by way of another element's atom.", "ions_eV": {"H": 909.0, "He": 248.0, "B": 109.0, "F": 74.7, "Ar": 53.6, "As": 49.1, "Xe": 53.5}, "electron_keV": 875.0}, "structures": {"about": "Lengths are in Å, positions are Cartesian, and atoms are counted from 0.", "primitive_cell": {"symbols": ["Ge", "Ge"], "cell": [[0.0, 2.8393, 2.8393], [2.8393, 0.0, 2.8393], [2.8393, 2.8393, 0.0]], "positions": [[4.259, 4.259, 4.259], [5.6786, 5.6786, 5.6786]]}, "struck_atom_of_the_primitive_cell": 0, "supercell_in_primitive_vectors": [[-5, 2, 2], [-2, 5, -1], [-1, -2, -2]], "struck_atom_of_the_supercell": {"number": 0, "starts_at": [12.777, -18.455, -4.259]}, "supercell_after_the_kick_of_51.4_eV": {"symbols": ["Ge", "Ge", "Ge", "Ge", "Ge", "Ge", "Ge", "Ge", "Ge", "Ge", "Ge", "Ge", "Ge", "Ge", "Ge", "Ge", "Ge", "Ge", "Ge", "Ge", "Ge", "Ge", "Ge", "Ge", "Ge", "Ge", "Ge", "Ge", "Ge", "Ge", "Ge", "Ge", "Ge", "Ge", "Ge", "Ge", "Ge", "Ge", "Ge", "Ge", "Ge", "Ge", "Ge", "Ge", "Ge", "Ge", "Ge", "Ge", "Ge", "Ge", "Ge", "Ge", "Ge", "Ge", "Ge", "Ge", "Ge", "Ge", "Ge", "Ge", "Ge", "Ge", "Ge", "Ge", "Ge", "Ge", "Ge", "Ge", "Ge", "Ge", "Ge", "Ge", "Ge", "Ge", "Ge", "Ge", "Ge", "Ge", "Ge", "Ge", "Ge", "Ge", "Ge", "Ge", "Ge", "Ge", "Ge", "Ge", "Ge", "Ge", "Ge", "Ge", "Ge", "Ge", "Ge", "Ge", "Ge", "Ge", "Ge", "Ge", "Ge", "Ge", "Ge", "Ge", "Ge", "Ge", "Ge", "Ge", "Ge", "Ge", "Ge", "Ge", "Ge", "Ge", "Ge", "Ge", "Ge", "Ge", "Ge", "Ge", "Ge", "Ge", "Ge", "Ge", "Ge", "Ge", "Ge", "Ge", "Ge", "Ge", "Ge", "Ge", "Ge", "Ge", "Ge", "Ge", "Ge", "Ge", "Ge", "Ge", "Ge", "Ge", "Ge", "Ge"], "cell": [[11.3572, -8.5179, -8.5179], [11.3572, -8.5179, 8.5179], [-11.3572, -8.5179, -8.5179]], "positions": [[13.83, -20.07, -0.2], [14.2, -17.04, -2.85], [18.42, -15.64, -1.42], [19.86, -14.22, -0.01], [7.05, -12.78, -9.94], [8.49, -11.36, -8.53], [9.91, -12.76, -7.1], [11.36, -11.36, -5.68], [9.92, -15.62, -4.26], [11.35, -14.2, -2.84], [12.78, -12.77, -4.24], [14.2, -11.35, -2.83], [12.77, -15.63, -1.42], [14.19, -14.19, -0.01], [15.63, -12.77, -1.42], [17.05, -11.35, 0.02], [18.42, -9.91, -1.42], [19.85, -8.51, 0.0], [18.49, -12.77, 1.43], [19.93, -11.37, 2.89], [21.28, -9.93, 1.42], [22.7, -8.52, 2.85], [4.13, -10.03, -9.89], [5.61, -8.56, -8.55], [7.07, -9.93, -7.12], [8.54, -8.54, -5.72], [9.95, -7.09, -7.12], [11.35, -5.7, -5.66], [7.07, -12.78, -4.29], [8.53, -11.38, -2.88], [9.95, -9.93, -4.27], [11.36, -8.51, -2.85], [12.81, -7.09, -4.25], [13.82, -5.5, -2.66], [9.93, -12.78, -1.42], [11.36, -11.35, -0.01], [12.78, -9.92, -1.42], [14.2, -8.51, 0.01], [15.48, -7.0, -1.46], [16.97, -5.67, -0.01], [12.77, -12.77, 1.41], [14.19, -11.35, 2.84], [15.62, -9.94, 1.42], [17.05, -8.53, 2.84], [18.42, -7.08, 1.4], [19.86, -5.69, 2.83], [18.48, -9.95, 4.26], [19.93, -8.57, 5.69], [1.45, -9.96, -7.13], [2.81, -8.49, -5.71], [4.26, -7.09, -7.11], [5.68, -5.66, -5.7], [4.28, -9.95, -1.45], [5.78, -8.42, -2.93], [7.22, -7.0, -4.33], [8.62, -5.64, -2.82], [10.08, -4.2, -4.18], [10.07, -1.51, -1.47], [7.21, -9.91, -1.41], [8.61, -8.44, 0.01], [10.08, -7.0, -1.38], [11.73, -5.48, -0.19], [11.73, -3.02, -2.66], [15.61, -1.42, 4.17], [7.15, -12.87, 1.53], [8.52, -11.35, 2.87], [9.94, -9.94, 1.43], [11.36, -8.52, 2.84], [12.73, -7.1, 1.39], [14.21, -5.72, 2.79], [15.48, -4.22, 1.31], [17.0, -2.88, 2.76], [12.78, -9.94, 4.26], [14.2, -8.52, 5.68], [15.61, -7.11, 4.25], [17.07, -5.72, 5.65], [18.49, -7.14, 7.09], [19.88, -5.7, 8.52], [-1.41, -7.11, -7.1], [-0.01, -5.66, -5.68], [1.41, -7.09, -4.27], [2.82, -5.65, -2.86], [4.27, -4.25, -4.27], [5.69, -2.84, -2.84], [1.34, -9.94, -1.42], [2.76, -8.44, 0.07], [4.27, -7.02, -1.42], [5.72, -5.64, 0.02], [7.14, -4.25, -1.43], [8.59, -2.84, -0.02], [12.75, -1.42, -4.24], [11.35, -0.02, 0.01], [4.26, -9.94, 1.49], [5.71, -8.49, 2.86], [7.13, -7.08, 1.42], [8.58, -5.66, 2.8], [10.05, -4.31, 1.31], [11.32, -2.81, 2.79], [7.06, -9.96, 4.29], [8.5, -8.53, 5.68], [9.92, -7.12, 4.25], [11.32, -5.7, 5.68], [12.69, -4.35, 4.15], [14.1, -2.93, 5.59], [12.77, -7.11, 7.09], [14.17, -5.71, 8.55], [15.62, -4.35, 7.1], [17.13, -2.92, 8.6], [-1.42, -4.26, -4.24], [0.0, -2.84, -2.83], [-1.44, -7.09, -1.41], [-0.03, -5.65, -0.01], [1.42, -4.24, -1.42], [2.85, -2.84, 0.0], [4.27, -1.42, -1.42], [5.69, -0.01, 0.0], [1.34, -7.01, 1.49], [2.86, -5.65, 2.86], [4.27, -4.24, 1.42], [5.7, -2.83, 2.83], [7.13, -1.43, 1.4], [8.5, 0.01, 2.84], [4.26, -7.09, 4.27], [5.7, -5.67, 5.67], [7.13, -4.26, 4.24], [8.5, -2.82, 5.68], [9.92, -1.42, 4.25], [11.32, 0.03, 5.65], [9.91, -4.26, 7.09], [11.32, -2.87, 8.54], [12.77, -4.27, 9.96], [14.18, -2.84, 11.39], [-1.43, -1.42, -1.42], [0.0, -0.01, 0.0], [1.42, -1.43, 1.42], [2.84, -0.01, 2.84], [4.26, 1.4, 1.43], [5.6, 2.83, 2.91], [4.26, -1.42, 4.26], [5.61, 0.04, 5.7], [7.07, 1.42, 4.28], [8.49, 2.85, 5.69], [4.13, 4.21, 4.36], [5.6, 5.67, 5.7]]}}, "run_times": ["r²SCAN relaxation of the crystal's own cell in VASP (2 atoms): 81 s on 16 vCPUs (AMD EPYC).", "r²SCAN relaxation in VASP (144 atoms): 297 s on 32 vCPUs (AMD EPYC).", "a leg of a r²SCAN trajectory in VASP, 29 runs (144 atoms): 524 to 3,718 s each on 32 vCPUs (AMD EPYC, Intel Xeon).", "r²SCAN relaxation after a trajectory, in VASP, 2 runs (144 atoms): 536 to 951 s each on 32 vCPUs (Intel Xeon).", "single points in VASP (r²SCAN, PBEsol, RPBE), 3 runs (144 atoms): 89 to 209 s each on 32 vCPUs (AMD EPYC, Intel Xeon).", "single point in VASP (r²SCAN), 7 runs (144 atoms): 191 to 1,096 s each on 32 vCPUs (AMD EPYC, Intel Xeon).", "single points in VASP (r²SCAN, HSE06), 3 runs (144 atoms): 1,159 to 1,811 s each on 32 vCPUs (AMD EPYC, Intel Xeon).", "r²SCAN single point in VASP, with Bader's charges by critic2 (144 atoms): 117 s on 32 vCPUs (AMD EPYC)."]}